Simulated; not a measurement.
{"material": "amorphous SiO₂/largely crystalline HfO₂ with an oxide layer of Mg", "family": "dipole layers between amorphous silica and largely crystalline hafnia", "design": {"dopant": "Mg", "codopant": null, "share": 50}, "added_cations_1e14_per_cm2": {"Mg": 7.26}, "method": "Learned potentials made this structure. NEP89 quenched the two films, and PET-MAD relaxed them, and then, with every mass set to 25 u, melted the middle of the stack at 5000 K, held it at 3200 K for 4.5 ps, cooled it to 1400 K in 9 ps and then to 100 K, and relaxed it. r²SCAN at 500 eV (PAW, Γ point, dipole correction) then relaxed it for up to 12 steps, towards 0.12 eV/Å. Atoms tagged 0 stayed where the potentials put them, and those tagged 2 moved as one body. A threshold shift is the vacuum step of a blank, which is the same stack with a layer of HfO₂, less this stack's.", "check_against_measurements": "This method missed its check: for six elements, differences between mean shifts were 0.32 V off, where 0.25 was allowed and predicting no change gives 0.44. That supports a large change's direction, and not its size. The other quantities are unchecked.", "limits": "There is no silicon channel, gate metal or fixed charge, and the layer was put at the interface by hand. The potentials have no explicit long-range electrostatics. PET-MAD's energies favour large dipoles more than r²SCAN's do, so it probably exaggerates differences between layers. The slab's free faces can set its gap.", "note": "This is one small glass. Its step scatters by about 0.8 V from glass to glass, so only the mean of many is a prediction. A state's shares are as the DFT code divides it among the atoms, and another division would give other shares.", "caution": "Some of these results are doubtful; see the notes after them.", "zero_of_the_shifts": "The blank only adds HfO₂ to HfO₂, which should shift nothing, yet its vacuum step lies 0.26 ± 0.05 V from that of the stack with no layer, for an unknown cause. So the zero of these shifts is unsure by about that much, and those from the blank were mostly more negative than the measured ones.", "threshold_shift_of_all_cells_V": {"mean": -0.404, "standard_error": 0.085, "cells": 128, "mean_from_the_stack_with_no_layer": -0.139}, "r2SCAN": {"vacuum_step_hafnia_less_silica_eV": -0.824, "slab_gap_eV": 4.068, "highest_filled_state_shares": {"O": 0.95, "Si": 0.03, "Hf": 0.02, "Mg": 0.0}, "lowest_empty_state_shares": {"O": 0.55, "Si": 0.41, "Hf": 0.01, "Mg": 0.02}, "threshold_shift_V": -0.528, "largest_force_left_eV_per_angstrom": 0.119, "dopants": {"Mg": {"effective_coordination_number": 3.97, "oxygen_bond_angstrom": 2.002, "share_of_its_oxygens_on_Si": 0.5, "share_of_its_oxygens_on_Hf": 0.77}}, "Si_O_Si_bridges": 41, "oxygens_on_one_Si": 14, "O_O_bonds": 0}, "structure_from_the_learned_potentials": {"cell_angstrom": [10.5, 10.5, 28.0], "elements": "O O O O Si O O Si O Si O Si O O O O O Si Si O O Si Si Si O Si O O O Si O O O Si Si O O O Si O Si O O Si O Si O O Si O O O O O Si O O O O O O Si O Si Si O O O Si O O Si O O Hf O O O O O Hf O Hf Hf O O O Hf Hf O Hf Hf O O Hf Hf O O O O O O O O O Hf O O Hf Hf O O O O O O O Hf O O O Hf Hf Hf O Hf Hf O O O Hf O O O Hf O O O Hf O Hf O Hf O O O O O Mg O O Mg Mg O Mg Mg Mg O Mg Mg", "tags": "1110101011001110101010100111111101010000011100000000000110011100111100011122121222121121222221111111221212212122121121211121112222122112211121221111111111111111", "positions_angstrom": [[1.92, 8.289, 14.244], [5.453, 9.348, 12.864], [9.578, 2.184, 12.087], [5.884, 2.443, 5.571], [0.482, 1.678, 11.505], [0.564, 1.267, 5.486], [7.483, 0.485, 12.249], [8.22, 1.629, 8.371], [8.48, 6.875, 10.018], [3.42, 5.87, 10.519], [4.979, 0.571, 7.336], [3.121, 4.092, 7.754], [7.944, 8.362, 12.625], [0.959, 9.086, 9.963], [0.292, 8.041, 12.31], [8.508, 2.124, 5.331], [9.25, 0.941, 15.943], [9.2, 8.319, 5.948], [1.975, 8.193, 9.041], [8.0, 7.351, 5.342], [5.436, 0.515, 10.015], [5.835, 0.018, 8.589], [8.944, 9.93, 15.487], [1.862, 1.843, 8.848], [3.276, 1.653, 5.702], [4.69, 7.884, 8.994], [8.248, 1.89, 9.957], [3.363, 4.902, 9.1], [8.617, 5.324, 13.095], [0.356, 8.062, 13.972], [7.184, 3.076, 12.082], [2.106, 6.806, 9.875], [7.012, 6.582, 7.619], [7.5, 4.165, 13.265], [3.934, 6.487, 6.241], [3.445, 8.928, 9.248], [9.583, 1.3, 7.568], [5.411, 6.386, 5.546], [4.66, 1.943, 6.521], [0.157, 7.94, 5.299], [6.974, 6.236, 6.018], [0.594, 0.153, 12.006], [3.073, 2.007, 9.92], [8.079, 1.82, 11.56], [1.915, 0.639, 7.757], [9.534, 1.0, 5.964], [1.792, 3.168, 7.886], [2.84, 7.321, 5.382], [8.152, 7.243, 8.579], [7.395, 0.229, 8.183], [2.162, 9.77, 5.496], [4.149, 7.168, 7.682], [7.429, 4.682, 5.7], [3.195, 5.057, 6.466], [1.643, 8.293, 5.879], [4.141, 1.897, 12.249], [4.842, 6.745, 10.11], [9.048, 9.944, 5.697], [7.467, 2.858, 7.613], [3.402, 6.661, 12.081], [3.474, 4.372, 11.411], [7.084, 9.587, 13.048], [4.41, 3.12, 7.61], [1.981, 0.748, 6.111], [3.178, 2.809, 11.34], [0.593, 1.744, 9.882], [5.985, 8.81, 8.681], [1.674, 2.64, 12.136], [7.337, 3.072, 6.005], [9.196, 7.953, 7.551], [1.437, 8.235, 7.476], [1.236, 9.243, 11.548], [2.801, 9.374, 12.014], [1.996, 6.392, 17.543], [2.242, 0.589, 22.273], [0.489, 6.988, 22.697], [4.679, 5.862, 17.471], [2.245, 9.836, 20.689], [1.945, 8.954, 16.814], [5.743, 9.843, 20.685], [9.241, 0.59, 22.271], [5.742, 7.316, 20.886], [0.416, 7.685, 17.334], [5.742, 0.593, 22.27], [9.572, 6.118, 17.32], [0.96, 0.927, 17.965], [5.742, 2.066, 20.88], [5.787, 4.485, 18.576], [7.493, 8.43, 21.169], [7.493, 4.548, 22.642], [5.742, 5.842, 22.274], [0.494, 3.176, 21.171], [3.993, 4.547, 22.646], [0.452, 3.857, 19.001], [5.316, 5.132, 15.437], [0.444, 2.196, 16.512], [9.018, 8.732, 16.643], [3.846, 0.558, 17.357], [0.374, 3.889, 15.018], [2.176, 3.298, 17.044], [0.492, 4.546, 22.642], [9.243, 7.311, 20.876], [0.644, 8.572, 19.009], [7.495, 6.99, 22.696], [7.489, 8.52, 19.056], [7.493, 3.18, 21.168], [2.242, 7.308, 20.883], [5.499, 1.514, 15.054], [3.991, 8.428, 21.173], [9.027, 4.553, 18.61], [7.492, 9.798, 22.644], [0.491, 9.795, 22.64], [10.29, 6.819, 14.8], [2.242, 2.059, 20.881], [5.805, 8.388, 16.876], [3.739, 8.55, 18.816], [3.99, 6.988, 22.701], [7.491, 7.429, 17.393], [9.243, 2.062, 20.882], [8.002, 3.441, 14.632], [3.985, 3.594, 19.043], [2.263, 4.582, 18.487], [3.992, 3.179, 21.171], [3.829, 7.705, 16.948], [4.195, 6.73, 15.007], [2.298, 10.108, 18.527], [2.242, 5.839, 22.274], [5.742, 4.594, 20.687], [3.992, 1.739, 22.697], [3.994, 9.797, 22.646], [3.793, 7.997, 13.4], [7.491, 1.74, 22.695], [9.24, 9.839, 20.686], [3.992, 9.258, 15.255], [5.434, 10.424, 16.142], [9.243, 4.588, 20.685], [0.492, 1.737, 22.7], [7.349, 5.829, 18.634], [9.283, 5.006, 15.292], [10.188, 9.459, 14.514], [9.242, 5.842, 22.268], [1.682, 1.445, 15.125], [0.493, 8.425, 21.168], [2.244, 4.588, 20.69], [7.462, 3.312, 19.058], [3.843, 3.724, 14.848], [9.146, 3.483, 16.91], [7.241, 5.946, 15.832], [3.936, 2.472, 16.476], [7.446, 9.869, 14.716], [6.814, 0.681, 17.373], [4.426, 0.053, 11.527], [2.016, 3.208, 14.208], [5.798, 3.552, 16.787], [6.708, 10.275, 19.001], [8.868, 6.933, 11.912], [2.181, 10.083, 15.191], [5.977, 4.632, 13.565], [5.111, 2.763, 13.629], [7.486, 2.27, 16.291]]}, "structure_after_r2SCAN": {"cell_angstrom": [10.5, 10.5, 28.0], "elements": "O O O O Si O O Si O Si O Si O O O O O Si Si O O Si Si Si O Si O O O Si O O O Si Si O O O Si O Si O O Si O Si O O Si O O O O O Si O O O O O O Si O Si Si O O O Si O O Si O O Hf O O O O O Hf O Hf Hf O O O Hf Hf O Hf Hf O O Hf Hf O O O O O O O O O Hf O O Hf Hf O O O O O O O Hf O O O Hf Hf Hf O Hf Hf O O O Hf O O O Hf O O O Hf O Hf O Hf O O O O O Mg O O Mg Mg O Mg Mg Mg O Mg Mg", "tags": "1110101011001110101010100111111101010000011100000000000110011100111100011122121222121121222221111111221212212122121121211121112222122112211121221111111111111111", "positions_angstrom": [[1.792, 8.586, 14.129], [5.367, 9.539, 12.787], [9.518, 2.385, 12.047], [5.884, 2.443, 5.571], [0.401, 1.841, 11.449], [0.564, 1.267, 5.486], [7.398, 0.699, 12.215], [8.22, 1.629, 8.371], [8.466, 6.91, 10.024], [3.363, 5.952, 10.513], [4.979, 0.571, 7.336], [3.121, 4.092, 7.754], [7.859, 8.577, 12.592], [0.918, 9.196, 9.877], [0.182, 8.258, 12.217], [8.508, 2.124, 5.331], [9.138, 1.285, 15.8], [9.2, 8.319, 5.948], [1.946, 8.245, 9.032], [8.0, 7.351, 5.342], [5.445, 0.583, 9.987], [5.835, 0.018, 8.589], [8.835, 10.269, 15.369], [1.862, 1.843, 8.848], [3.276, 1.653, 5.702], [4.662, 7.908, 8.988], [8.23, 1.97, 9.933], [3.313, 4.924, 9.1], [8.55, 5.56, 12.991], [0.225, 8.376, 13.875], [7.128, 3.298, 11.981], [2.044, 6.851, 9.849], [7.012, 6.582, 7.619], [7.412, 4.42, 13.143], [3.934, 6.487, 6.241], [3.423, 8.955, 9.225], [9.583, 1.3, 7.568], [5.411, 6.386, 5.546], [4.66, 1.943, 6.521], [0.157, 7.94, 5.299], [6.974, 6.236, 6.018], [0.501, 0.317, 11.939], [3.05, 2.032, 9.935], [8.016, 2.012, 11.526], [1.915, 0.639, 7.757], [9.534, 1.0, 5.964], [1.792, 3.168, 7.886], [2.84, 7.321, 5.382], [8.152, 7.243, 8.579], [7.395, 0.229, 8.183], [2.162, 9.77, 5.496], [4.149, 7.168, 7.682], [7.429, 4.682, 5.7], [3.195, 5.057, 6.466], [1.643, 8.293, 5.879], [4.075, 2.042, 12.23], [4.808, 6.766, 10.1], [9.048, 9.944, 5.697], [7.467, 2.858, 7.613], [3.329, 6.83, 12.038], [3.41, 4.486, 11.423], [6.986, 9.803, 12.992], [4.41, 3.12, 7.61], [1.981, 0.748, 6.111], [3.107, 2.922, 11.311], [0.554, 1.834, 9.831], [5.96, 8.827, 8.693], [1.594, 2.806, 12.054], [7.337, 3.072, 6.005], [9.196, 7.953, 7.551], [1.437, 8.235, 7.476], [1.152, 9.423, 11.457], [2.717, 9.574, 11.888], [1.875, 6.763, 17.413], [2.11, 1.014, 22.125], [0.358, 7.413, 22.549], [4.542, 6.205, 17.331], [2.114, 10.261, 20.541], [1.802, 9.33, 16.67], [5.611, 10.268, 20.537], [9.11, 1.015, 22.123], [5.611, 7.741, 20.738], [0.297, 8.055, 17.215], [5.61, 1.018, 22.122], [9.447, 6.494, 17.21], [0.844, 1.315, 17.829], [5.61, 2.491, 20.732], [5.656, 4.86, 18.436], [7.362, 8.855, 21.021], [7.361, 4.972, 22.494], [5.61, 6.267, 22.126], [0.362, 3.6, 21.023], [3.862, 4.972, 22.498], [0.33, 4.237, 18.851], [5.224, 5.463, 15.302], [0.312, 2.558, 16.369], [8.923, 9.098, 16.536], [3.718, 0.91, 17.22], [0.258, 4.254, 14.893], [2.066, 3.672, 16.885], [0.361, 4.97, 22.494], [9.111, 7.736, 20.728], [0.516, 8.962, 18.873], [7.364, 7.415, 22.548], [7.357, 8.916, 18.904], [7.362, 3.605, 21.02], [2.111, 7.733, 20.735], [5.387, 1.842, 14.939], [3.86, 8.853, 21.025], [8.898, 4.934, 18.469], [7.361, 10.223, 22.496], [0.359, 10.22, 22.492], [10.135, 7.155, 14.706], [2.111, 2.484, 20.733], [5.67, 8.716, 16.73], [3.61, 8.926, 18.673], [3.859, 7.413, 22.553], [7.367, 7.814, 17.262], [9.112, 2.486, 20.733], [7.886, 3.729, 14.528], [3.854, 3.97, 18.908], [2.14, 4.946, 18.329], [3.86, 3.604, 21.023], [3.686, 8.053, 16.822], [4.072, 7.042, 14.91], [2.167, 10.481, 18.378], [2.11, 6.264, 22.126], [5.61, 5.019, 20.539], [3.86, 2.164, 22.549], [3.862, 10.222, 22.498], [3.678, 8.237, 13.306], [7.36, 2.165, 22.546], [9.108, 10.264, 20.538], [3.858, 9.595, 15.116], [5.303, 10.752, 16.02], [9.112, 5.013, 20.537], [0.361, 2.162, 22.552], [7.21, 6.208, 18.478], [9.146, 5.341, 15.176], [10.063, 9.788, 14.379], [9.11, 6.266, 22.12], [1.547, 1.798, 14.99], [0.362, 8.85, 21.02], [2.113, 5.012, 20.542], [7.332, 3.698, 18.917], [3.747, 4.056, 14.71], [9.022, 3.841, 16.782], [7.13, 6.287, 15.687], [3.828, 2.816, 16.346], [7.326, 10.146, 14.637], [6.696, 1.023, 17.224], [4.35, 0.238, 11.455], [1.91, 3.581, 14.113], [5.685, 3.905, 16.654], [6.666, 10.713, 18.893], [8.824, 7.168, 11.885], [2.053, 10.431, 15.029], [5.9, 4.925, 13.423], [5.005, 3.078, 13.515], [7.357, 2.604, 16.167]]}, "notes_on_the_results": {"known_limit": "The melt's height was fixed by an assumed volume for each oxide, mostly near its crystal's, so the added thickness largely repeats that input, and says little about which volumes suit a glass. Also, the blank's own HfO₂ opens about two Si–O–Si bridges a cell, and leaves about four more oxygens on one Si, so a gain in bridges against the blank needn't mean that a layer makes any. "}, "run_times": ["melt and quench of 2 cells with the learned potential PET-MAD, 64 runs (160 atoms): 1,959 to 4,689 s each on 4 vCPUs (AMD EPYC, Intel Xeon).", "r²SCAN relaxation, 128 runs (160 atoms): 95 to 532 s each on 16 vCPUs (AMD EPYC, Intel Xeon).", "HSE06 single point, 4 runs (160 atoms): 400 to 609 s each on 16 vCPUs (AMD EPYC, Intel Xeon)."]}